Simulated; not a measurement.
{"material": "amorphous Nd₁O₀.₉₁N₀.₃₉ on 4H-SiC", "family": "amorphous insulators on GaN and silicon carbide", "design": {"channel": "4H-SiC", "host": "Nd", "guest": null, "share": 0.4, "nitrogen": 0.3}, "what": "one periodic stack of amorphous Nd₁O₀.₉₁N₀.₃₉ and 4H-SiC(0001), with two interfaces", "formula": "Nd38C120H24N18O42Si120", "method": "Quenched from the melt with the learned potential PET-MAD, and partly relaxed in r²SCAN (our DFT code) with the channel's inner planes held. The barriers use this stack's line-up, HSE06 edges for the channel, and dielectric-dependent PBE0 edges for the vibrating glass. The channel is two mirrored halves, whose backs are capped with hydrogen and face each other across a gap.", "check_against_measurements": {"summary": "Barriers for holes were compared with 18 photoemission values from three groups, mostly of simple oxides on GaN. A change of insulator within one group's values was 0.63 eV off, against 1.03 eV for predicting no change, but among the metal oxides alone it was hardly better than predicting no change. Barriers for electrons failed the same check (1.6 eV off, no better than no change), and oxynitrides, the interface's own dipole and the other properties are unchecked.", "properties": {"barrier for holes": {"bar": "missed, with an error in a change of 0.63 eV, where 0.5 was allowed and predicting no change gives 1.03", "least_change_taken_as_resolved": "0.65 eV"}}, "failed": {"barrier for electrons": "an error in a change of 1.63 eV, against a bar of 0.50 and 1.60 for predicting no change"}}, "known_limit": "Against 12 measured cases on GaN and SiC, ten of this method's conduction edges were within about 0.8 eV, as often high as low. MgO's was about 3 eV too low, and that of an oxide of Al and Ti 1.5 eV too high. So a change in the barrier for electrons between insulators was no better than predicting none. Where our DFT code holds a lanthanide's 4f shell in the core, it uses pslibrary's PAW files with an added f projector. That projector was set by agreement with VASP, so a repeat in VASP isn't wholly independent.", "caveats": ["The learned potential treated Nd as La. DFT has Nd with its 4f shell in the core, so the edges leave out any 4f levels.", "By our own rule, a cell is partly crystallised if its cations' strongest Bragg peak is over half a perfect crystal's. Glassy ones have 0.15 to 0.4 of it, and some lie between.", "The hybrid's gaps of these glasses can miss those of real films by about 2 eV either way. Silica's is 9.9 eV against a measured 8.9 (Afanas'ev and Stesmans, 2000), and MgO's barriers on GaN are 2.3 eV for holes and 0.1 for electrons, against a measured 1.2 and 2.8 (Supardan and colleagues, 2019)."], "quench_ps": 13.8, "partly_crystallised": false, "strongest_bragg_peak_of_the_cations": 0.468, "barriers_ev": {"electrons": -0.285, "holes": -0.036}, "r2scan_gap_at_one_k_point_ev": 1.194, "largest_force_left_ev_angstrom": 0.115, "structure_from_learned_potential": {"lattice_angstrom": [[9.228, 5.328, 0.0], [-9.228, 5.328, 0.0], [0.0, 0.0, 48.939]], "sites_fractional": [["Si", 0.997, 0.5036, 0.5624], ["Si", 0.1693, 0.8333, 0.5633], ["Si", 0.0019, 0.9981, 0.5614], ["Si", 0.1751, 0.3282, 0.5601], ["Si", 0.3326, 0.6596, 0.564], ["Si", 0.3397, 0.1661, 0.5592], ["Si", 0.5005, 0.4976, 0.5533], ["Si", 0.6635, 0.8317, 0.5603], ["Si", 0.5028, 0.0015, 0.5599], ["Si", 0.6673, 0.3423, 0.5602], ["Si", 0.8308, 0.6673, 0.5599], ["Si", 0.8414, 0.1694, 0.5645], ["C", 0.1686, 0.6668, 0.5494], ["C", 0.334, 0.9971, 0.5474], ["C", 0.1685, 0.1616, 0.547], ["C", 0.3327, 0.4989, 0.5464], ["C", 0.4974, 0.8305, 0.548], ["C", 0.5006, 0.3313, 0.5449], ["C", 0.6674, 0.669, 0.5458], ["C", 0.8341, 0.9997, 0.5488], ["C", 0.6723, 0.1718, 0.5491], ["C", 0.8338, 0.503, 0.5468], ["C", 0.0021, 0.8324, 0.5485], ["C", 0.0057, 0.3353, 0.5496], ["Si", 0.1674, 0.6671, 0.51], ["Si", 0.3327, 0.9985, 0.5089], ["Si", 0.1663, 0.1653, 0.5086], ["Si", 0.3325, 0.5003, 0.5081], ["Si", 0.4987, 0.8324, 0.5092], ["Si", 0.5001, 0.3326, 0.5072], ["Si", 0.667, 0.6674, 0.5076], ["Si", 0.8334, 0.0006, 0.5095], ["Si", 0.6686, 0.1679, 0.5096], ["Si", 0.834, 0.5006, 0.5087], ["Si", 0.001, 0.8332, 0.5093], ["Si", 0.0006, 0.3336, 0.5099], ["C", 0.1667, 0.5, 0.4958], ["C", 0.3333, 0.8333, 0.4958], ["C", 0.1667, 1.0, 0.4958], ["C", 0.3333, 0.3333, 0.4958], ["C", 0.5, 0.6667, 0.4958], ["C", 0.5, 0.1667, 0.4958], ["C", 0.6667, 0.5, 0.4958], ["C", 0.8333, 0.8333, 0.4958], ["C", 0.6667, 1.0, 0.4958], ["C", 0.8333, 0.3333, 0.4958], ["C", 0.0, 0.6667, 0.4958], ["C", 0.0, 0.1667, 0.4958], ["Si", 0.1667, 0.5, 0.4571], ["Si", 0.3333, 0.8333, 0.4571], ["Si", 0.1667, 1.0, 0.4571], ["Si", 0.3333, 0.3333, 0.4571], ["Si", 0.5, 0.6667, 0.4571], ["Si", 0.5, 0.1667, 0.4571], ["Si", 0.6667, 0.5, 0.4571], ["Si", 0.8333, 0.8333, 0.4571], ["Si", 0.6667, 1.0, 0.4571], ["Si", 0.8333, 0.3333, 0.4571], ["Si", 0.0, 0.6667, 0.4571], ["Si", 0.0, 0.1667, 0.4571], ["C", 0.1667, 0.6667, 0.4442], ["C", 0.3333, 0.0, 0.4442], ["C", 0.1667, 0.1667, 0.4442], ["C", 0.3333, 0.5, 0.4442], ["C", 0.5, 0.8333, 0.4442], ["C", 0.5, 0.3333, 0.4442], ["C", 0.6667, 0.6667, 0.4442], ["C", 0.8333, 0.0, 0.4442], ["C", 0.6667, 0.1667, 0.4442], ["C", 0.8333, 0.5, 0.4442], ["C", 0.0, 0.8333, 0.4442], ["C", 0.0, 0.3333, 0.4442], ["Si", 0.1667, 0.6667, 0.4056], ["Si", 0.3333, 0.0, 0.4056], ["Si", 0.1667, 0.1667, 0.4056], ["Si", 0.3333, 0.5, 0.4056], ["Si", 0.5, 0.8333, 0.4056], ["Si", 0.5, 0.3333, 0.4056], ["Si", 0.6667, 0.6667, 0.4056], ["Si", 0.8333, 0.0, 0.4056], ["Si", 0.6667, 0.1667, 0.4056], ["Si", 0.8333, 0.5, 0.4056], ["Si", 0.0, 0.8333, 0.4056], ["Si", 0.0, 0.3333, 0.4056], ["C", 1.0, 0.5, 0.3929], ["C", 0.1667, 0.8333, 0.3929], ["C", 0.0, 0.0, 0.3929], ["C", 0.1667, 0.3333, 0.3929], ["C", 0.3333, 0.6667, 0.3929], ["C", 0.3333, 0.1667, 0.3929], ["C", 0.5, 0.5, 0.3929], ["C", 0.6667, 0.8333, 0.3929], ["C", 0.5, 1.0, 0.3929], ["C", 0.6667, 0.3333, 0.3929], ["C", 0.8333, 0.6667, 0.3929], ["C", 0.8333, 0.1667, 0.3929], ["Si", 1.0, 0.5, 0.3542], ["Si", 0.1667, 0.8333, 0.3542], ["Si", 0.0, 0.0, 0.3542], ["Si", 0.1667, 0.3333, 0.3542], ["Si", 0.3333, 0.6667, 0.3542], ["Si", 0.3333, 0.1667, 0.3542], ["Si", 0.5, 0.5, 0.3542], ["Si", 0.6667, 0.8333, 0.3542], ["Si", 0.5, 1.0, 0.3542], ["Si", 0.6667, 0.3333, 0.3542], ["Si", 0.8333, 0.6667, 0.3542], ["Si", 0.8333, 0.1667, 0.3542], ["C", 0.1667, 0.6667, 0.3413], ["C", 0.3333, 0.0, 0.3413], ["C", 0.1667, 0.1667, 0.3413], ["C", 0.3333, 0.5, 0.3413], ["C", 0.5, 0.8333, 0.3413], ["C", 0.5, 0.3333, 0.3413], ["C", 0.6667, 0.6667, 0.3413], ["C", 0.8333, 0.0, 0.3413], ["C", 0.6667, 0.1667, 0.3413], ["C", 0.8333, 0.5, 0.3413], ["C", 0.0, 0.8333, 0.3413], ["C", 0.0, 0.3333, 0.3413], ["H", 0.1667, 0.6667, 0.3194], ["H", 0.3333, 0.0, 0.3194], ["H", 0.1667, 0.1667, 0.3194], ["H", 0.3333, 0.5, 0.3194], ["H", 0.5, 0.8333, 0.3194], ["H", 0.5, 0.3333, 0.3194], ["H", 0.6667, 0.6667, 0.3194], ["H", 0.8333, 0.0, 0.3194], ["H", 0.6667, 0.1667, 0.3194], ["H", 0.8333, 0.5, 0.3194], ["H", 0.0, 0.8333, 0.3194], ["H", 0.0, 0.3333, 0.3194], ["Si", 0.9921, 0.4904, 0.9969], ["Si", 0.1617, 0.8313, 0.0002], ["Si", 0.0017, 0.0044, 0.9957], ["Si", 0.1768, 0.3357, 0.9984], ["Si", 0.3315, 0.6699, 0.9972], ["Si", 0.353, 0.1599, 0.0008], ["Si", 0.5028, 0.5027, 0.9989], ["Si", 0.664, 0.8399, 0.9988], ["Si", 0.4882, 0.0201, 0.0005], ["Si", 0.6708, 0.34, 0.0045], ["Si", 0.834, 0.6681, 0.9967], ["Si", 0.8343, 0.1661, 0.0067], ["C", 0.1612, 0.661, 0.0111], ["C", 0.3224, 0.9909, 0.0168], ["C", 0.1765, 0.1673, 0.0101], ["C", 0.3367, 0.5051, 0.0118], ["C", 0.4965, 0.8432, 0.0104], ["C", 0.5026, 0.3371, 0.0139], ["C", 0.667, 0.6711, 0.0114], ["C", 0.834, 0.9993, 0.013], ["C", 0.6683, 0.1704, 0.0134], ["C", 0.8375, 0.5053, 0.0132], ["C", 0.9965, 0.8354, 0.0115], ["C", 0.0048, 0.3317, 0.0124], ["Si", 0.1655, 0.6654, 0.0503], ["Si", 0.3307, 0.9976, 0.0533], ["Si", 0.1689, 0.166, 0.0502], ["Si", 0.3341, 0.5012, 0.0507], ["Si", 0.4984, 0.835, 0.0504], ["Si", 0.5001, 0.3346, 0.0522], ["Si", 0.667, 0.6677, 0.0505], ["Si", 0.834, 0.9989, 0.0518], ["Si", 0.6666, 0.1667, 0.0527], ["Si", 0.8346, 0.502, 0.0516], ["Si", 0.9992, 0.834, 0.0503], ["Si", 0.002, 0.3341, 0.0516], ["C", 0.1667, 0.5, 0.0642], ["C", 0.3333, 0.8333, 0.0642], ["C", 0.1667, 1.0, 0.0642], ["C", 0.3333, 0.3333, 0.0642], ["C", 0.5, 0.6667, 0.0642], ["C", 0.5, 0.1667, 0.0642], ["C", 0.6667, 0.5, 0.0642], ["C", 0.8333, 0.8333, 0.0642], ["C", 0.6667, 1.0, 0.0642], ["C", 0.8333, 0.3333, 0.0642], ["C", 0.0, 0.6667, 0.0642], ["C", 0.0, 0.1667, 0.0642], ["Si", 0.1667, 0.5, 0.1029], ["Si", 0.3333, 0.8333, 0.1029], ["Si", 0.1667, 1.0, 0.1029], ["Si", 0.3333, 0.3333, 0.1029], ["Si", 0.5, 0.6667, 0.1029], ["Si", 0.5, 0.1667, 0.1029], ["Si", 0.6667, 0.5, 0.1029], ["Si", 0.8333, 0.8333, 0.1029], ["Si", 0.6667, 1.0, 0.1029], ["Si", 0.8333, 0.3333, 0.1029], ["Si", 0.0, 0.6667, 0.1029], ["Si", 0.0, 0.1667, 0.1029], ["C", 0.1667, 0.6667, 0.1158], ["C", 0.3333, 0.0, 0.1158], ["C", 0.1667, 0.1667, 0.1158], ["C", 0.3333, 0.5, 0.1158], ["C", 0.5, 0.8333, 0.1158], ["C", 0.5, 0.3333, 0.1158], ["C", 0.6667, 0.6667, 0.1158], ["C", 0.8333, 0.0, 0.1158], ["C", 0.6667, 0.1667, 0.1158], ["C", 0.8333, 0.5, 0.1158], ["C", 0.0, 0.8333, 0.1158], ["C", 0.0, 0.3333, 0.1158], ["Si", 0.1667, 0.6667, 0.1544], ["Si", 0.3333, 0.0, 0.1544], ["Si", 0.1667, 0.1667, 0.1544], ["Si", 0.3333, 0.5, 0.1544], ["Si", 0.5, 0.8333, 0.1544], ["Si", 0.5, 0.3333, 0.1544], ["Si", 0.6667, 0.6667, 0.1544], ["Si", 0.8333, 0.0, 0.1544], ["Si", 0.6667, 0.1667, 0.1544], ["Si", 0.8333, 0.5, 0.1544], ["Si", 0.0, 0.8333, 0.1544], ["Si", 0.0, 0.3333, 0.1544], ["C", 1.0, 0.5, 0.1671], ["C", 0.1667, 0.8333, 0.1671], ["C", 0.0, 0.0, 0.1671], ["C", 0.1667, 0.3333, 0.1671], ["C", 0.3333, 0.6667, 0.1671], ["C", 0.3333, 0.1667, 0.1671], ["C", 0.5, 0.5, 0.1671], ["C", 0.6667, 0.8333, 0.1671], ["C", 0.5, 1.0, 0.1671], ["C", 0.6667, 0.3333, 0.1671], ["C", 0.8333, 0.6667, 0.1671], ["C", 0.8333, 0.1667, 0.1671], ["Si", 1.0, 0.5, 0.2058], ["Si", 0.1667, 0.8333, 0.2058], ["Si", 0.0, 0.0, 0.2058], ["Si", 0.1667, 0.3333, 0.2058], ["Si", 0.3333, 0.6667, 0.2058], ["Si", 0.3333, 0.1667, 0.2058], ["Si", 0.5, 0.5, 0.2058], ["Si", 0.6667, 0.8333, 0.2058], ["Si", 0.5, 1.0, 0.2058], ["Si", 0.6667, 0.3333, 0.2058], ["Si", 0.8333, 0.6667, 0.2058], ["Si", 0.8333, 0.1667, 0.2058], ["C", 0.1667, 0.6667, 0.2187], ["C", 0.3333, 0.0, 0.2187], ["C", 0.1667, 0.1667, 0.2187], ["C", 0.3333, 0.5, 0.2187], ["C", 0.5, 0.8333, 0.2187], ["C", 0.5, 0.3333, 0.2187], ["C", 0.6667, 0.6667, 0.2187], ["C", 0.8333, 0.0, 0.2187], ["C", 0.6667, 0.1667, 0.2187], ["C", 0.8333, 0.5, 0.2187], ["C", 0.0, 0.8333, 0.2187], ["C", 0.0, 0.3333, 0.2187], ["H", 0.1667, 0.6667, 0.2405], ["H", 0.3333, 0.0, 0.2405], ["H", 0.1667, 0.1667, 0.2405], ["H", 0.3333, 0.5, 0.2405], ["H", 0.5, 0.8333, 0.2405], ["H", 0.5, 0.3333, 0.2405], ["H", 0.6667, 0.6667, 0.2405], ["H", 0.8333, 0.0, 0.2405], ["H", 0.6667, 0.1667, 0.2405], ["H", 0.8333, 0.5, 0.2405], ["H", 0.0, 0.8333, 0.2405], ["H", 0.0, 0.3333, 0.2405], ["O", 0.8049, 0.669, 0.5927], ["Nd", 0.0522, 0.1434, 0.7065], ["Nd", 0.0737, 0.3839, 0.763], ["Nd", 0.5117, 0.284, 0.6776], ["N", 0.0512, 0.6664, 0.8564], ["N", 0.4185, 0.3192, 0.9139], ["Nd", 0.5013, 0.9178, 0.9379], ["O", 0.7105, 0.6974, 0.6445], ["O", 0.6491, 0.811, 0.5937], ["O", 0.6679, 0.8616, 0.966], ["O", 0.2866, 0.8576, 0.7254], ["O", 0.1398, 0.5668, 0.6602], ["O", 0.6559, 0.367, 0.5927], ["O", 0.5467, 0.7472, 0.9116], ["Nd", 0.9101, 0.4147, 0.8717], ["Nd", 0.218, 0.9098, 0.8709], ["Nd", 0.0327, 0.6591, 0.9348], ["Nd", 0.6817, 0.2119, 0.6204], ["O", 0.5984, 0.1749, 0.7046], ["O", 0.2987, 0.1551, 0.7114], ["O", 0.0476, 0.3683, 0.8401], ["Nd", 0.8128, 0.9543, 0.626], ["Nd", 0.7441, 0.5294, 0.7584], ["O", 0.9023, 0.2199, 0.6906], ["Nd", 0.098, 0.4189, 0.6186], ["O", 0.6073, 0.4687, 0.7116], ["Nd", 0.2153, 0.6215, 0.8289], ["N", 0.9804, 0.5107, 0.5972], ["N", 0.3356, 0.6367, 0.5992], ["Nd", 0.5403, 0.7652, 0.865], ["Nd", 0.2127, 0.1273, 0.6248], ["O", 0.7913, 0.4865, 0.9058], ["N", 0.8355, 0.6548, 0.9621], ["Nd", 0.2226, 0.0572, 0.9382], ["N", 0.5736, 0.6261, 0.7645], ["Nd", 0.7919, 0.8991, 0.7623], ["O", 0.2989, 0.9966, 0.7843], ["O", 0.9604, 0.697, 0.6839], ["Nd", 0.8103, 0.8152, 0.9346], ["O", 0.2662, 0.3504, 0.7843], ["Nd", 0.6646, 0.004, 0.6964], ["N", 0.9933, 0.0191, 0.9614], ["Nd", 0.4778, 0.087, 0.7467], ["Nd", 0.9286, 0.4537, 0.6927], ["N", 0.9583, 0.4514, 0.9632], ["O", 0.0347, 0.8708, 0.9133], ["Nd", 0.3729, 0.8434, 0.6245], ["O", 0.696, 0.1551, 0.9328], ["Nd", 0.4196, 0.7136, 0.7456], ["Nd", 0.4741, 0.4909, 0.8095], ["O", 0.1755, 0.8401, 0.5974], ["O", 0.2062, 0.322, 0.593], ["Nd", 0.9197, 0.636, 0.6275], ["Nd", 0.7404, 0.7001, 0.6906], ["O", 0.0135, 0.1242, 0.7588], ["N", 0.5618, 0.3198, 0.7784], ["O", 0.518, 0.7315, 0.6969], ["O", 0.5037, 0.4847, 0.9659], ["O", 0.8365, 0.9174, 0.7149], ["N", 0.3641, 0.5367, 0.8523], ["Nd", 0.1231, 0.7618, 0.7625], ["O", 0.7571, 0.4057, 0.6559], ["O", 0.1741, 0.846, 0.9671], ["Nd", 0.5651, 0.4182, 0.873], ["O", 0.3657, 0.1776, 0.5917], ["N", 0.3943, 0.2648, 0.8364], ["O", 0.082, 0.3478, 0.9036], ["N", 0.6046, 0.9606, 0.7485], ["O", 0.6892, 0.3163, 0.8506], ["O", 0.377, 0.3899, 0.6497], ["Nd", 0.3532, 0.4923, 0.9312], ["N", 0.2257, 0.4301, 0.7226], ["Nd", 0.1783, 0.286, 0.8623], ["O", 0.3468, 0.0377, 0.6534], ["Nd", 0.1616, 0.0974, 0.7985], ["O", 0.3928, 0.8622, 0.8491], ["Nd", 0.9066, 0.7529, 0.8321], ["O", 0.1804, 0.3424, 0.9651], ["O", 0.3386, 0.6759, 0.9637], ["O", 0.5065, 0.0055, 0.5934], ["Nd", 0.5236, 0.1701, 0.8176], ["Nd", 0.5277, 0.5587, 0.612], ["O", 0.6697, 0.6514, 0.8476], ["Nd", 0.1844, 0.9135, 0.688], ["N", 0.451, 0.1206, 0.9733], ["Nd", 0.3224, 0.5357, 0.6801], ["N", 0.0721, 0.9996, 0.842], ["O", 0.0076, 0.999, 0.5951], ["O", 0.3192, 0.9207, 0.9142], ["N", 0.8528, 0.1712, 0.5999], ["N", 0.917, 0.7672, 0.7829], ["Nd", 0.638, 0.3568, 0.9415], ["O", 0.0461, 0.0195, 0.6639], ["Nd", 0.3932, 0.3669, 0.743], ["Nd", 0.9433, 0.2409, 0.9423], ["O", 0.6245, 0.9851, 0.6469], ["O", 0.947, 0.5053, 0.7412], ["N", 0.2164, 0.6228, 0.7797]]}, "structure_after_r2scan": {"lattice_angstrom": [[9.228, 5.328, 0.0], [-9.228, 5.328, 0.0], [0.0, 0.0, 48.939]], "sites_fractional": [["Si", 0.9973, 0.5058, 0.5627], ["Si", 0.1687, 0.8349, 0.5623], ["Si", 0.9991, 0.997, 0.5614], ["Si", 0.1728, 0.3262, 0.5604], ["Si", 0.3307, 0.6617, 0.5636], ["Si", 0.3373, 0.1648, 0.5597], ["Si", 0.5007, 0.4979, 0.5489], ["Si", 0.6608, 0.831, 0.5601], ["Si", 0.4998, 0.0001, 0.5598], ["Si", 0.6696, 0.3414, 0.5614], ["Si", 0.8306, 0.6671, 0.5603], ["Si", 0.8388, 0.1673, 0.5648], ["C", 0.1678, 0.6672, 0.5489], ["C", 0.3338, 0.9987, 0.5469], ["C", 0.1671, 0.1612, 0.5471], ["C", 0.3331, 0.4985, 0.5471], ["C", 0.496, 0.8306, 0.5477], ["C", 0.5016, 0.3317, 0.5459], ["C", 0.6663, 0.668, 0.5458], ["C", 0.8322, 0.9987, 0.5488], ["C", 0.6705, 0.1706, 0.5495], ["C", 0.8328, 0.5024, 0.5472], ["C", 0.0001, 0.8321, 0.5483], ["C", 0.0045, 0.3351, 0.55], ["Si", 0.1673, 0.6674, 0.5099], ["Si", 0.3324, 0.9988, 0.5088], ["Si", 0.1656, 0.1644, 0.5088], ["Si", 0.3319, 0.5003, 0.5076], ["Si", 0.4983, 0.8329, 0.5092], ["Si", 0.5005, 0.3317, 0.5072], ["Si", 0.6677, 0.668, 0.5071], ["Si", 0.833, 0.0007, 0.5096], ["Si", 0.6686, 0.1678, 0.5099], ["Si", 0.8342, 0.5004, 0.509], ["Si", 0.0007, 0.8328, 0.5094], ["Si", 0.0001, 0.3331, 0.5102], ["C", 0.1667, 0.5, 0.4958], ["C", 0.3333, 0.8333, 0.4958], ["C", 0.1667, 1.0, 0.4958], ["C", 0.3333, 0.3333, 0.4958], ["C", 0.5, 0.6667, 0.4958], ["C", 0.5, 0.1667, 0.4958], ["C", 0.6667, 0.5, 0.4958], ["C", 0.8333, 0.8333, 0.4958], ["C", 0.6667, 1.0, 0.4958], ["C", 0.8333, 0.3333, 0.4958], ["C", 0.0, 0.6667, 0.4958], ["C", 0.0, 0.1667, 0.4958], ["Si", 0.1667, 0.5, 0.4571], ["Si", 0.3333, 0.8333, 0.4571], ["Si", 0.1667, 1.0, 0.4571], ["Si", 0.3333, 0.3333, 0.4571], ["Si", 0.5, 0.6667, 0.4571], ["Si", 0.5, 0.1667, 0.4571], ["Si", 0.6667, 0.5, 0.4571], ["Si", 0.8333, 0.8333, 0.4571], ["Si", 0.6667, 1.0, 0.4571], ["Si", 0.8333, 0.3333, 0.4571], ["Si", 0.0, 0.6667, 0.4571], ["Si", 0.0, 0.1667, 0.4571], ["C", 0.1667, 0.6667, 0.4442], ["C", 0.3333, 0.0, 0.4442], ["C", 0.1667, 0.1667, 0.4442], ["C", 0.3333, 0.5, 0.4442], ["C", 0.5, 0.8333, 0.4442], ["C", 0.5, 0.3333, 0.4442], ["C", 0.6667, 0.6667, 0.4442], ["C", 0.8333, 0.0, 0.4442], ["C", 0.6667, 0.1667, 0.4442], ["C", 0.8333, 0.5, 0.4442], ["C", 0.0, 0.8333, 0.4442], ["C", 0.0, 0.3333, 0.4442], ["Si", 0.1667, 0.6667, 0.4056], ["Si", 0.3333, 0.0, 0.4056], ["Si", 0.1667, 0.1667, 0.4056], ["Si", 0.3333, 0.5, 0.4056], ["Si", 0.5, 0.8333, 0.4056], ["Si", 0.5, 0.3333, 0.4056], ["Si", 0.6667, 0.6667, 0.4056], ["Si", 0.8333, 0.0, 0.4056], ["Si", 0.6667, 0.1667, 0.4056], ["Si", 0.8333, 0.5, 0.4056], ["Si", 0.0, 0.8333, 0.4056], ["Si", 0.0, 0.3333, 0.4056], ["C", 1.0, 0.5, 0.3929], ["C", 0.1667, 0.8333, 0.3929], ["C", 0.0, 0.0, 0.3929], ["C", 0.1667, 0.3333, 0.3929], ["C", 0.3333, 0.6667, 0.3929], ["C", 0.3333, 0.1667, 0.3929], ["C", 0.5, 0.5, 0.3929], ["C", 0.6667, 0.8333, 0.3929], ["C", 0.5, 1.0, 0.3929], ["C", 0.6667, 0.3333, 0.3929], ["C", 0.8333, 0.6667, 0.3929], ["C", 0.8333, 0.1667, 0.3929], ["Si", 1.0, 0.5, 0.3542], ["Si", 0.1667, 0.8333, 0.3542], ["Si", 0.0, 0.0, 0.3542], ["Si", 0.1667, 0.3333, 0.3542], ["Si", 0.3333, 0.6667, 0.3542], ["Si", 0.3333, 0.1667, 0.3542], ["Si", 0.5, 0.5, 0.3542], ["Si", 0.6667, 0.8333, 0.3542], ["Si", 0.5, 1.0, 0.3542], ["Si", 0.6667, 0.3333, 0.3542], ["Si", 0.8333, 0.6667, 0.3542], ["Si", 0.8333, 0.1667, 0.3542], ["C", 0.1667, 0.6667, 0.3413], ["C", 0.3333, 0.0, 0.3413], ["C", 0.1667, 0.1667, 0.3413], ["C", 0.3333, 0.5, 0.3413], ["C", 0.5, 0.8333, 0.3413], ["C", 0.5, 0.3333, 0.3413], ["C", 0.6667, 0.6667, 0.3413], ["C", 0.8333, 0.0, 0.3413], ["C", 0.6667, 0.1667, 0.3413], ["C", 0.8333, 0.5, 0.3413], ["C", 0.0, 0.8333, 0.3413], ["C", 0.0, 0.3333, 0.3413], ["H", 0.1667, 0.6667, 0.3194], ["H", 0.3333, 0.0, 0.3194], ["H", 0.1667, 0.1667, 0.3194], ["H", 0.3333, 0.5, 0.3194], ["H", 0.5, 0.8333, 0.3194], ["H", 0.5, 0.3333, 0.3194], ["H", 0.6667, 0.6667, 0.3194], ["H", 0.8333, 0.0, 0.3194], ["H", 0.6667, 0.1667, 0.3194], ["H", 0.8333, 0.5, 0.3194], ["H", 0.0, 0.8333, 0.3194], ["H", 0.0, 0.3333, 0.3194], ["Si", 0.9888, 0.4882, 0.9961], ["Si", 0.1641, 0.8333, 0.9992], ["Si", 0.0015, 0.0024, 0.9949], ["Si", 0.1731, 0.3343, 0.9973], ["Si", 0.3299, 0.668, 0.9969], ["Si", 0.3529, 0.1671, 0.0024], ["Si", 0.5026, 0.5007, 0.9996], ["Si", 0.6621, 0.8369, 0.998], ["Si", 0.4957, 0.0192, 0.002], ["Si", 0.6486, 0.3179, 0.0029], ["Si", 0.8318, 0.6652, 0.9958], ["Si", 0.836, 0.1652, 0.008], ["C", 0.1599, 0.6613, 0.0104], ["C", 0.3249, 0.9931, 0.0157], ["C", 0.1736, 0.1668, 0.0097], ["C", 0.3347, 0.5031, 0.0112], ["C", 0.4961, 0.8402, 0.0105], ["C", 0.4997, 0.3396, 0.0159], ["C", 0.6669, 0.6707, 0.011], ["C", 0.8338, 0.9975, 0.0121], ["C", 0.6711, 0.1665, 0.0152], ["C", 0.8253, 0.4936, 0.0106], ["C", 0.9971, 0.8334, 0.0109], ["C", 0.0045, 0.3321, 0.0121], ["Si", 0.1647, 0.6653, 0.0499], ["Si", 0.3306, 0.9975, 0.0528], ["Si", 0.1688, 0.1662, 0.0501], ["Si", 0.3336, 0.5006, 0.0503], ["Si", 0.4983, 0.8344, 0.0505], ["Si", 0.5, 0.3356, 0.053], ["Si", 0.667, 0.6676, 0.0502], ["Si", 0.8337, 0.9983, 0.0516], ["Si", 0.6672, 0.1665, 0.0534], ["Si", 0.8317, 0.4997, 0.0503], ["Si", 0.9992, 0.8335, 0.0499], ["Si", 0.002, 0.3342, 0.0516], ["C", 0.1667, 0.5, 0.0642], ["C", 0.3333, 0.8333, 0.0642], ["C", 0.1667, 1.0, 0.0642], ["C", 0.3333, 0.3333, 0.0642], ["C", 0.5, 0.6667, 0.0642], ["C", 0.5, 0.1667, 0.0642], ["C", 0.6667, 0.5, 0.0642], ["C", 0.8333, 0.8333, 0.0642], ["C", 0.6667, 1.0, 0.0642], ["C", 0.8333, 0.3333, 0.0642], ["C", 0.0, 0.6667, 0.0642], ["C", 0.0, 0.1667, 0.0642], ["Si", 0.1667, 0.5, 0.1029], ["Si", 0.3333, 0.8333, 0.1029], ["Si", 0.1667, 1.0, 0.1029], ["Si", 0.3333, 0.3333, 0.1029], ["Si", 0.5, 0.6667, 0.1029], ["Si", 0.5, 0.1667, 0.1029], ["Si", 0.6667, 0.5, 0.1029], ["Si", 0.8333, 0.8333, 0.1029], ["Si", 0.6667, 1.0, 0.1029], ["Si", 0.8333, 0.3333, 0.1029], ["Si", 0.0, 0.6667, 0.1029], ["Si", 0.0, 0.1667, 0.1029], ["C", 0.1667, 0.6667, 0.1158], ["C", 0.3333, 0.0, 0.1158], ["C", 0.1667, 0.1667, 0.1158], ["C", 0.3333, 0.5, 0.1158], ["C", 0.5, 0.8333, 0.1158], ["C", 0.5, 0.3333, 0.1158], ["C", 0.6667, 0.6667, 0.1158], ["C", 0.8333, 0.0, 0.1158], ["C", 0.6667, 0.1667, 0.1158], ["C", 0.8333, 0.5, 0.1158], ["C", 0.0, 0.8333, 0.1158], ["C", 0.0, 0.3333, 0.1158], ["Si", 0.1667, 0.6667, 0.1544], ["Si", 0.3333, 0.0, 0.1544], ["Si", 0.1667, 0.1667, 0.1544], ["Si", 0.3333, 0.5, 0.1544], ["Si", 0.5, 0.8333, 0.1544], ["Si", 0.5, 0.3333, 0.1544], ["Si", 0.6667, 0.6667, 0.1544], ["Si", 0.8333, 0.0, 0.1544], ["Si", 0.6667, 0.1667, 0.1544], ["Si", 0.8333, 0.5, 0.1544], ["Si", 0.0, 0.8333, 0.1544], ["Si", 0.0, 0.3333, 0.1544], ["C", 1.0, 0.5, 0.1671], ["C", 0.1667, 0.8333, 0.1671], ["C", 0.0, 0.0, 0.1671], ["C", 0.1667, 0.3333, 0.1671], ["C", 0.3333, 0.6667, 0.1671], ["C", 0.3333, 0.1667, 0.1671], ["C", 0.5, 0.5, 0.1671], ["C", 0.6667, 0.8333, 0.1671], ["C", 0.5, 1.0, 0.1671], ["C", 0.6667, 0.3333, 0.1671], ["C", 0.8333, 0.6667, 0.1671], ["C", 0.8333, 0.1667, 0.1671], ["Si", 1.0, 0.5, 0.2058], ["Si", 0.1667, 0.8333, 0.2058], ["Si", 0.0, 0.0, 0.2058], ["Si", 0.1667, 0.3333, 0.2058], ["Si", 0.3333, 0.6667, 0.2058], ["Si", 0.3333, 0.1667, 0.2058], ["Si", 0.5, 0.5, 0.2058], ["Si", 0.6667, 0.8333, 0.2058], ["Si", 0.5, 1.0, 0.2058], ["Si", 0.6667, 0.3333, 0.2058], ["Si", 0.8333, 0.6667, 0.2058], ["Si", 0.8333, 0.1667, 0.2058], ["C", 0.1667, 0.6667, 0.2187], ["C", 0.3333, 0.0, 0.2187], ["C", 0.1667, 0.1667, 0.2187], ["C", 0.3333, 0.5, 0.2187], ["C", 0.5, 0.8333, 0.2187], ["C", 0.5, 0.3333, 0.2187], ["C", 0.6667, 0.6667, 0.2187], ["C", 0.8333, 0.0, 0.2187], ["C", 0.6667, 0.1667, 0.2187], ["C", 0.8333, 0.5, 0.2187], ["C", 0.0, 0.8333, 0.2187], ["C", 0.0, 0.3333, 0.2187], ["H", 0.1667, 0.6667, 0.2405], ["H", 0.3333, 0.0, 0.2405], ["H", 0.1667, 0.1667, 0.2405], ["H", 0.3333, 0.5, 0.2405], ["H", 0.5, 0.8333, 0.2405], ["H", 0.5, 0.3333, 0.2405], ["H", 0.6667, 0.6667, 0.2405], ["H", 0.8333, 0.0, 0.2405], ["H", 0.6667, 0.1667, 0.2405], ["H", 0.8333, 0.5, 0.2405], ["H", 0.0, 0.8333, 0.2405], ["H", 0.0, 0.3333, 0.2405], ["O", 0.798, 0.6695, 0.5926], ["Nd", 0.0138, 0.1235, 0.7061], ["Nd", 0.0443, 0.3627, 0.7607], ["Nd", 0.4779, 0.253, 0.6771], ["N", 0.0017, 0.6438, 0.8511], ["N", 0.4147, 0.3072, 0.9136], ["Nd", 0.4818, 0.8921, 0.9356], ["O", 0.6711, 0.6733, 0.6432], ["O", 0.6417, 0.8033, 0.5928], ["O", 0.6599, 0.8543, 0.965], ["O", 0.2299, 0.8409, 0.7236], ["O", 0.1065, 0.5188, 0.6607], ["O", 0.6631, 0.363, 0.5945], ["O", 0.508, 0.7189, 0.9103], ["Nd", 0.8686, 0.3985, 0.8675], ["Nd", 0.1669, 0.8748, 0.8678], ["Nd", 0.0162, 0.6497, 0.9345], ["Nd", 0.6661, 0.1816, 0.6212], ["O", 0.5337, 0.1173, 0.7025], ["O", 0.2572, 0.1428, 0.7067], ["O", 0.9965, 0.3447, 0.8343], ["Nd", 0.8029, 0.9356, 0.6258], ["Nd", 0.705, 0.5, 0.7563], ["O", 0.8591, 0.1959, 0.6919], ["Nd", 0.082, 0.4089, 0.6178], ["O", 0.5738, 0.4401, 0.7096], ["Nd", 0.1698, 0.5953, 0.8263], ["N", 0.9836, 0.5177, 0.5972], ["N", 0.3295, 0.634, 0.5987], ["Nd", 0.4838, 0.7233, 0.8633], ["Nd", 0.2, 0.1254, 0.6239], ["O", 0.8162, 0.4736, 0.9086], ["N", 0.8361, 0.6606, 0.9609], ["Nd", 0.2141, 0.042, 0.9348], ["N", 0.5295, 0.589, 0.7602], ["Nd", 0.7596, 0.8719, 0.7582], ["O", 0.2599, 0.9673, 0.7829], ["O", 0.9233, 0.6723, 0.6765], ["Nd", 0.8161, 0.8252, 0.9351], ["O", 0.2228, 0.315, 0.7809], ["Nd", 0.6322, 0.9761, 0.6952], ["N", 0.9936, 0.0164, 0.9603], ["Nd", 0.436, 0.045, 0.7449], ["Nd", 0.9078, 0.4339, 0.6918], ["N", 0.9621, 0.4505, 0.9623], ["O", 0.0248, 0.8696, 0.9102], ["Nd", 0.3493, 0.8374, 0.6232], ["O", 0.6778, 0.1356, 0.9336], ["Nd", 0.3874, 0.6819, 0.7436], ["Nd", 0.4225, 0.4638, 0.8056], ["O", 0.1816, 0.8486, 0.5956], ["O", 0.2041, 0.322, 0.5932], ["Nd", 0.8546, 0.5761, 0.6278], ["Nd", 0.7, 0.6686, 0.6888], ["O", 0.974, 0.0939, 0.7556], ["N", 0.5203, 0.2867, 0.7749], ["O", 0.4827, 0.7032, 0.6949], ["O", 0.5073, 0.4741, 0.9667], ["O", 0.805, 0.8867, 0.7117], ["N", 0.3114, 0.5018, 0.8493], ["Nd", 0.0887, 0.7338, 0.7614], ["O", 0.7209, 0.3642, 0.656], ["O", 0.1884, 0.8582, 0.9662], ["Nd", 0.5009, 0.3838, 0.8672], ["O", 0.3647, 0.1789, 0.5921], ["N", 0.3412, 0.2348, 0.8327], ["O", 0.0123, 0.3019, 0.8964], ["N", 0.567, 0.9255, 0.7461], ["O", 0.6408, 0.2985, 0.8493], ["O", 0.3567, 0.3715, 0.6475], ["Nd", 0.3639, 0.4855, 0.9343], ["N", 0.186, 0.3999, 0.7208], ["Nd", 0.1153, 0.2575, 0.8569], ["O", 0.3086, 0.0146, 0.6518], ["Nd", 0.1238, 0.0673, 0.7958], ["O", 0.3435, 0.8195, 0.8475], ["Nd", 0.8574, 0.7275, 0.828], ["O", 0.1726, 0.3385, 0.9639], ["O", 0.3404, 0.6733, 0.9635], ["O", 0.498, 0.9973, 0.5932], ["Nd", 0.4782, 0.1506, 0.8145], ["Nd", 0.5001, 0.5518, 0.6107], ["O", 0.6164, 0.6193, 0.843], ["Nd", 0.1408, 0.8998, 0.6852], ["N", 0.4952, 0.1651, 0.9783], ["Nd", 0.2927, 0.4993, 0.6794], ["N", 0.0254, 0.9688, 0.8384], ["O", 0.0012, 0.9992, 0.595], ["O", 0.2987, 0.8998, 0.9123], ["N", 0.8485, 0.1672, 0.6004], ["N", 0.8761, 0.7357, 0.779], ["Nd", 0.6278, 0.3423, 0.9372], ["O", 0.0145, 0.0143, 0.6605], ["Nd", 0.3553, 0.3349, 0.7411], ["Nd", 0.9302, 0.2429, 0.9393], ["O", 0.6079, 0.9647, 0.6459], ["O", 0.9133, 0.4869, 0.7385], ["N", 0.1887, 0.5967, 0.7777]]}, "definitions": "The barrier for holes is the channel's valence edge less the insulator's, and that for electrons is the insulator's conduction edge less the channel's. By our own rule, the glass's valence edge passes over one filled level for every 20 anions, which in oxides usually puts it 0.2 to 0.7 eV under the highest, and with nitrogen can put it further. Its conduction edge passes over up to as many empty levels that are spread over fewer than ten atoms.", "run_times": ["r²SCAN and HSE06 on the channel's crystal in our DFT code (8 atoms): 8 s on 16 vCPUs (Intel Xeon).", "melt, quench and vibrations of the glass with PET-MAD, 6 runs (92 atoms): 1,351 to 1,465 s each on 4 vCPUs (AMD EPYC).", "r²SCAN relaxation of the glass in our DFT code, 6 runs (92 atoms): 174 to 1,582 s each on 16 vCPUs (AMD EPYC, Intel Xeon).", "levels of the glass in our DFT code, once with HSE06 and twice with dielectric-dependent PBE0, 6 runs (92 atoms): 245 to 805 s each on 16 vCPUs (AMD EPYC, Intel Xeon).", "melt and quench of the insulator on the channel with PET-MAD, 10 runs (266 atoms): 757 to 1,638 s each on 16 vCPUs (AMD EPYC, Intel Xeon).", "r²SCAN relaxation of the stack in our DFT code, 10 runs (362 atoms): 244 to 1,199 s each on 16 vCPUs (AMD EPYC, Intel Xeon)."]}